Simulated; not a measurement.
{"formula": "BaSr3Pd2O4F4", "space_group": "P4mm", "property": "electronic permittivity and Born charges", "method": {"name": "HSE06 perturbation theory, with the ions held, on the structure from r²SCAN", "program": "dft", "known_error": "In our tests of HSE06 on 15 magnetic insulators, beside four in which it gave no value or didn't finish, the electronic permittivity was typically 6% from the measured one, and no crystal's mean error was much over 10%, except in two compounds of Eu, whose values were 20 and 51% too high."}, "notes": ["HSE06, or a U, can also open a gap in a crystal that is really a metal, and an insulator's response then doesn't apply to it.", "The remaining notes are on the crystal's structure and ground state.", "Without a U, r²SCAN can turn an insulating oxide or halide with moments into a metal.", "r²SCAN can give a metal moments that are too large, or that the real one lacks, and can choose the wrong order."], "caution": "Some of these results are doubtful; see the notes after them.", "values": {"electronic_permittivity": null, "refractive_index": null, "principal_refractive_indices": null, "birefringence": null, "reflectance_below_the_gap": null, "electronic_polarisability_Å3_per_formula_unit": null, "electronic_permittivity_tensor": null, "born_charges_e": null}, "structure": {"cell": {"a": 4.071, "c": 13.107}, "sites": [["Ba", "1a", 0, 0, 0], ["Sr", "1a", 0, 0, 0.2789], ["Sr", "1b", 0.5, 0.5, 0.4983], ["Sr", "1b", 0.5, 0.5, 0.7647], ["Pd", "1a", 0, 0, 0.6264], ["Pd", "1b", 0.5, 0.5, 0.1349], ["O", "2c", 0.5, 0, 0.1524], ["O", "2c", 0.5, 0, 0.6334], ["F", "2c", 0.5, 0, 0.3903], ["F", "2c", 0.5, 0, 0.8739]], "relaxed_in": "r²SCAN", "starting_structure": "a calculated one from the Alexandria database"}, "ground_state": {"method": "r²SCAN", "program": "dft", "energy_above_hull_meV_per_atom": 63, "magnetic_order": "ferromagnetic", "kind_of_order_is_decided_in_this_method": false}, "notes_on_the_results": {"notes": ["No permittivity is given. In HSE06 the crystal doesn't keep its magnetic order.", "The crystal has no gap in r²SCAN, and a separate run found one of 0.36 eV in HSE06.", "The remaining notes are on the crystal's structure and ground state.", "The magnetic order is undecided, since the lowest states are too close to rank with confidence."]}, "run_times": {"this_property": ["HSE06 single point, 2 runs (14 atoms, 36 k-points, spin-polarised): 24 to 36 s each on 16 vCPUs (Intel Xeon)."]}}